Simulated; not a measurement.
{"formula": "C14H10ClN3S", "space_group": "P-1", "property": "band gap under pressure", "method": {"name": "r²SCAN+rVV10, from cells of slightly less and more volume with the shape and atoms relaxed, at 0 K", "program": "dft", "known_error": "In our tests of r²SCAN on nine mostly stiff crystals without moments, the gap's dE/d ln V was on average 1.0 eV from the measured one and its dE/dP 7 meV per GPa, though a soft crystal's error per GPa can be many times that."}, "notes": ["The remaining notes are on the crystal's structure and ground state.", "In a crystal of molecules, the gap in r²SCAN+rVV10 was typically 35 to 45% narrower than by G₀W₀ in our tests."], "structure": {"cell": {"a": 6.854, "b": 9.494, "c": 10.653, "alpha": 96.24, "beta": 107.21, "gamma": 94.42}, "sites": [["C", "2i", 0.0354, 0.2441, 0.4845], ["C", "2i", 0.0219, 0.1151, 0.8539], ["C", "2i", 0.0412, 0.6361, 0.3253], ["C", "2i", 0.0737, 0.1381, 0.1743], ["C", "2i", 0.0771, 0.9776, 0.8544], ["C", "2i", 0.0921, 0.7409, 0.4365], ["C", "2i", 0.1378, 0.4581, 0.7004], ["C", "2i", 0.1662, 0.6171, 0.2361], ["C", "2i", 0.1843, 0.8648, 0.1756], ["C", "2i", 0.2129, 0.3381, 0.5124], ["C", "2i", 0.2627, 0.4465, 0.6193], ["C", "2i", 0.2801, 0.1163, 0.2048], ["C", "2i", 0.3372, 0.9791, 0.2054], ["C", "2i", 0.3385, 0.6582, 0.0937], ["H", "2i", 0.0074, 0.8386, 0.6003], ["H", "2i", 0.0314, 0.2457, 0.1729], ["H", "2i", 0.1393, 0.2056, 0.8789], ["H", "2i", 0.1781, 0.5407, 0.7855], ["H", "2i", 0.2381, 0.9611, 0.8814], ["H", "2i", 0.3095, 0.3271, 0.4485], ["H", "2i", 0.3976, 0.2067, 0.2286], ["H", "2i", 0.3996, 0.5214, 0.6402], ["H", "2i", 0.3905, 0.4408, 0.0726], ["H", "2i", 0.4971, 0.9604, 0.23], ["N", "2i", 0.218, 0.4933, 0.1988], ["N", "2i", 0.2364, 0.7221, 0.1743], ["N", "2i", 0.3211, 0.5204, 0.1114], ["S", "2i", 0.4523, 0.7338, 0.9943], ["Cl", "2i", 0.3252, 0.8486, 0.4859]], "relaxed_in": "r²SCAN+rVV10", "starting_structure": "a measured one from the Crystallography Open Database"}, "values": {"gap_slope_with_pressure_meV_per_GPa": null, "gap_slope_with_log_volume_eV": null, "least_direct_gap_slope_with_log_volume_eV": null, "hydrostatic_bulk_modulus_GPa": null}, "ground_state": {"method": "r²SCAN+rVV10", "program": "dft", "energy_above_hull_meV_per_atom": 279, "band_gap_eV": 3.27, "magnetic_order": "none"}, "notes_on_the_results": {"notes": ["Under pressure the structure rearranges, with atoms moving by up to 0.13 Å, so the numbers that follow may be far off, and don't count as results. With 2% less and more volume (steps of 0.02 in ln V), and the shape and atoms relaxed, the pressure changes by +0.17 and −0.16 GPa, which is a bulk modulus of 8.2 GPa. Each 1% of volume changes a by 0.41%, b by 0.07% and c by 0.48%, and the angles too. The r²SCAN+rVV10 gap changes by −40 meV when squeezed and by +37 meV when stretched, so dE/d ln V is 1.94 eV and dE/dP is −236.1 meV per GPa. The gap stays direct, so the least direct gap has nearly the same slope.", "The remaining notes are on the crystal's structure and ground state.", "Its volume ends 7% smaller than in the measured structure from which it began. The calculation leaves out thermal and zero-point expansion."]}, "run_times": {"this_property": ["r²SCAN+rVV10 relaxation in a fixed cell, 11 runs (58 atoms, 72 k-points): from 38 s (1 step) to 4.4 min (9 steps) on 16 vCPUs, summing to 23 min.", "r²SCAN+rVV10 single point with band energies, 3 runs (58 atoms, 16 k-points): from 23 s (bands at 50 k-points) to 25 s (bands at 37 k-points) on 16 vCPUs (Intel Xeon), summing to 73 s.", "Together these used 6.5 vCPU-hours."]}}